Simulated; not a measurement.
{"formula": "CsK3Tl2Cl6", "space_group": "C2/m", "property": "spin–orbit splittings at the band edges", "method": {"name": "r²SCAN with spin–orbit coupling", "program": "dft", "known_error": "In our tests on 11 semiconductors with no atom heavier than tellurium, r²SCAN's split-off energies were typically 5% under the measured ones (in Carrier and Wei, arXiv:cond-mat/0403409), while its gaps are usually too narrow, and its spin splittings have had only one test against measurement (Sakano et al., arXiv:1205.3005)."}, "notes": ["The bands, and so the gap, were made self-consistent with spin–orbit coupling, with no atom moved.", "The crystal has an inversion, which with time reversal keeps every level twofold, so no band's spins are split.", "Coordinates of k are in the reciprocal axes of the conventional cell.", "The remaining notes are on the crystal's structure and ground state.", "Without spin–orbit coupling, the gap in r²SCAN+rVV10 of a halide of Tl or Pb is typically about 10% too narrow.", "With spin–orbit coupling a gap in r²SCAN+rVV10 is usually too narrow, so it needn't be nearer the real one than the gap without."], "values": {"r²SCAN_gap_without_the_coupling_eV": 4.48, "r²SCAN_gap_with_the_coupling_eV": 4.22, "valence_top_at": "zone-boundary point k = (1, 0, −0.5)", "conduction_bottom_at": "zone-boundary point k = (1, 0, −0.5)", "valence_spin_splitting_meV": 0, "valence_spin_splitting_coefficient_α_eV_Å": 0, "conduction_spin_splitting_meV": 0, "conduction_spin_splitting_coefficient_α_eV_Å": 0}, "structure": {"cell": {"a": 19.821, "b": 4.481, "c": 9.128, "beta": 104.73}, "sites": [["Cs", "2a", 0, 0, 0], ["K", "2c", 0, 0, 0.5], ["K", "4i", 0.3337, 0, 0.1712], ["Tl", "4i", 0.3317, 0, 0.6661], ["Cl", "4i", 0.1663, 0, 0.585], ["Cl", "4i", 0.1745, 0, 0.0791], ["Cl", "4i", 0.4972, 0, 0.2717]], "relaxed_in": "r²SCAN+rVV10", "starting_structure": "a calculated one from the Alexandria database"}, "ground_state": {"method": "r²SCAN+rVV10", "program": "dft", "energy_above_hull_meV_per_atom": 29, "magnetic_order": "none"}, "notes_on_the_results": {"notes": ["Without the coupling, neither edge is a threefold level that lies clear of the other bands, so no split-off energy is given."]}, "run_times": {"this_property": ["r²SCAN single point, 2 runs (12 atoms): 7 s (24 k-points) and 18 s (108 k-points) on 4 vCPUs (Intel Xeon).", "r²SCAN single point with band energies (12 atoms, 24 k-points, bands at 74 k-points): 10 s on 16 vCPUs (Intel Xeon).", "r²SCAN single point with band energies (12 atoms, 24 k-points, bands at 18 k-points): 10 s on 4 vCPUs (Intel Xeon).", "r²SCAN+SOC single point with band energies (12 atoms, 24 k-points, with a search for the band edges over many further k-points): 22 s on 16 vCPUs (Intel Xeon).", "Together these used 11 vCPU-minutes."]}}